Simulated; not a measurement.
{"material": "Pm-3n W(100) on Fm-3m TbTe(100)", "family": "joints between two conductors", "design": {"substrate": "TbTe", "film": "W Pm-3n", "fit": 1}, "method": "One abrupt interface between two stoichiometric slabs in vacuum, at 0 K, with the film strained to the substrate. Each crystal was relaxed beforehand in r²SCAN+rVV10 in VASP. The learned potential PET-MAD ranked its faces and endings, and with D3 chose the arrangement, and but for a ferromagnet set the film's thinning and inner displacements and each slab's far face, which DFT holds as they are. r²SCAN+rVV10 in our DFT code (PAW, 480 eV, dipole correction) relaxed up to 6 Å on each side of the interface, and the same atoms of each slab alone, for up to three pairs of endings. The values are those of the pair with the highest work of separation less what its two cuts cost in the potential.", "check_against_measurements": {"summary": "The works were compared with published values for 30 pairs. The 6 pairs of solid elements, whose values rest on estimated surface energies, were 0.27 J/m² off (root mean square), but the 24 of a metal on a carbide, nitride or boride, mostly measured as liquid drops and then raised by 28% (the median by which the solid metals' calculated surface energies exceed their liquids' measured surface tensions), were 1.3 J/m² too high on average, and their differences hardly beat predicting none (1.15 against 1.26 J/m²). The work functions of 41 faces, nearly all of elements, were 0.31 eV off, and 0.11 eV too low on average. Works between other compounds, and the distance, are unchecked. About a fifth of the library was added after this comparison: most of its magnets, ordered alloys and semimetals, every crystal of over 24 atoms, and those with Pr, Nd or a noble gas.", "properties": {"work of separation": {"bar": "missed, with an error in a change of 1.18 J/m², against a bar of 0.45 and 1.44 for predicting no change", "least_change_taken_as_resolved": "1.45 J/m²"}, "contact potential": {"bar": "missed, with an error in a change of 0.41 eV, against a bar of 0.30 and 0.82 for predicting no change", "least_change_taken_as_resolved": "0.45 eV"}}}, "known_limit": "Where our DFT code holds a lanthanide's 4f shell in the core, it uses pslibrary's PAW files with an added f projector. That projector was set by agreement with VASP, so a repeat in VASP isn't wholly independent. Where a line on other endings gives only their values, their warnings weren't printed. Such an ending may have a field, charge in its bands, next to no gap or rearranged atoms, as about half of those in a test of junctions did.", "warnings": ["The 4f electrons of Tb are held in the core, as for a trivalent atom.", "Nothing tests whether the two crystals would react, or whether this interface could be grown. Other faces, endings or oxygen contents can give very different values."], "substrate": {"formula": "TbTe", "space_group": "Fm-3m", "lattice_lengths_A": [6.145, 6.145, 6.145], "face": "(100)", "cells_in_the_ending": 1, "outer_planes_before_relaxing": "TbTe, TbTe at 3.1 Å", "bare_work_function_eV": 3.31}, "film": {"formula": "W", "space_group": "Pm-3n", "lattice_lengths_A": [5.037, 5.037, 5.037], "face": "(100)", "cells_in_the_ending": 1, "outer_planes_before_relaxing": "W₃, W at 1.3 Å, W₃ at 2.5 Å", "bare_work_function_eV": 5.27}, "fit": "4 cells of W(100) on 5 of TbTe(100), with [001] along [01-3], in 94.4 Å² and 120 atoms; the film is strained by −3.5% and −3.5% in the plane and +2.3% along its normal", "values": {"work_of_separation_J_per_m2": 2.15, "shortest_distance_across_A": 2.81, "contact_potential_eV": 1.96}, "standard_errors": {}, "definitions": {"work_of_separation_J_per_m2": "The energy to part the interface into two relaxed slabs, with the film still strained.", "shortest_distance_across_A": "The shortest distance between an atom of the substrate and one of the film.", "contact_potential_eV": "The film's work function less the substrate's, on the bare faces that join."}, "search": ["the learned potential PET-MAD, with D3's dispersion, relaxed 32 placings of 2 pairs of endings, and has a work of separation of 2.20 J/m² for this one", "TbTe ends, before relaxing and in one cell of its face, in TbTe, TbTe at 3.1 Å", "W ends, before relaxing and in one cell of its face, in W₃, W at 1.3 Å, W₃ at 2.5 Å", "the potential has no spin, and was given Y in place of Tb"], "other_endings": ["in the same DFT with W ending in W, W₃ at 1.3 Å, W at 2.5 Å, which ranks 0.11 J/m² behind: contact potential +0.98 eV and work of separation 2.06 J/m²"], "bonding": "shortest distance across 2.81 Å (W–Te, the film's atom first); contacts within 1.17 times their covalent radii and 0.7 Å of both atoms' shortest: W–Te 11.7 per nm² at 2.81–3.48 Å, W–Tb 14.8 per nm² at 2.93–3.60 Å", "structure": {"cell_A": [[4.345, 8.691, 0.0], [-8.691, 4.345, 0.0], [0.0, 0.0, 38.4]], "symbols": "Tb Te Tb Te Tb Te Tb Te Tb Te Tb Te Tb Te Tb Te Tb Te Tb Te Tb Te Tb Te Tb Te Tb Te Tb Te Tb Te Tb Te Tb Te Tb Te Tb Te W W W W W W W W W W W W W W W W W W W W W W W W W W W W W W W W W W W W W W W W W W W W W W W W W W W W W W W W W W W W W W W W W W W W W W W W W W W W W W W W", "substrate_atoms": 40, "positions_from_the_learned_potential_A": [[-2.16, 6.48, 8.02], [-4.33, 4.3, 7.39], [-4.33, 4.3, 10.5], [-2.15, 6.48, 10.96], [-2.12, 6.52, 14.09], [-4.25, 4.32, 13.92], [-4.32, 4.78, 17.42], [-2.09, 6.67, 17.13], [-2.16, 10.82, 8.02], [-4.33, 8.65, 7.39], [-4.33, 8.65, 10.5], [-2.15, 10.82, 10.96], [-2.09, 10.85, 14.0], [-4.28, 8.66, 13.68], [-4.21, 8.76, 16.73], [-1.84, 10.84, 16.92], [-6.5, 6.48, 8.02], [-4.33, 12.99, 7.39], [-4.33, 12.99, 10.5], [-6.5, 6.48, 10.96], [-6.43, 6.47, 13.94], [-4.27, 12.99, 13.78], [-4.21, 12.83, 16.93], [-6.59, 6.61, 16.91], [2.19, 6.48, 8.02], [0.02, 4.3, 7.39], [0.02, 4.3, 10.5], [2.19, 6.48, 10.96], [2.25, 6.47, 14.04], [0.04, 4.31, 13.91], [-0.24, 4.0, 17.49], [2.18, 6.26, 17.01], [-2.16, 2.13, 8.02], [0.02, 8.65, 7.39], [0.02, 8.65, 10.5], [-2.15, 2.13, 10.96], [-2.09, 2.1, 14.0], [0.07, 8.64, 13.74], [0.23, 8.45, 16.86], [-2.3, 2.02, 17.01], [1.97, 7.69, 31.01], [0.89, 5.52, 29.99], [-5.09, 9.86, 29.74], [-4.0, 12.04, 29.73], [1.98, 7.69, 28.56], [-4.54, 10.95, 27.24], [1.97, 4.98, 27.28], [-4.53, 8.23, 27.28], [1.97, 7.69, 25.97], [0.89, 5.52, 24.7], [-5.09, 9.87, 24.7], [-4.0, 12.04, 24.7], [1.97, 7.7, 23.39], [-4.55, 10.93, 22.19], [1.98, 4.98, 22.11], [-4.55, 8.21, 22.12], [1.98, 7.73, 20.76], [0.99, 5.67, 19.52], [-5.0, 9.87, 19.66], [-4.05, 12.09, 19.88], [-0.2, 3.35, 31.01], [-1.28, 1.17, 29.99], [-7.26, 5.51, 29.74], [-6.17, 7.7, 29.73], [-0.2, 3.35, 28.56], [-6.72, 6.61, 27.24], [-0.2, 0.63, 27.28], [-6.71, 3.89, 27.28], [-0.2, 3.35, 25.97], [-1.28, 1.18, 24.7], [-7.26, 5.52, 24.7], [-6.17, 7.69, 24.7], [-0.18, 3.35, 23.37], [-6.71, 6.6, 22.1], [-0.19, 0.66, 22.16], [-6.71, 3.88, 22.16], [-0.15, 3.37, 20.68], [-1.29, 1.18, 19.49], [-7.25, 5.53, 19.6], [-6.14, 7.72, 19.66], [-2.38, 9.86, 31.01], [-3.46, 7.69, 29.99], [-0.74, 7.68, 29.74], [0.35, 9.87, 29.73], [-2.37, 9.86, 28.56], [-0.2, 8.78, 27.24], [-2.38, 7.15, 27.28], [-0.19, 6.06, 27.28], [-2.37, 9.86, 25.97], [-3.46, 7.69, 24.7], [-0.74, 7.69, 24.7], [0.34, 9.86, 24.7], [-2.37, 9.85, 23.39], [-0.2, 8.78, 22.18], [-2.39, 7.13, 22.15], [-0.19, 6.06, 22.16], [-2.4, 9.82, 20.75], [-3.44, 7.64, 19.5], [-0.75, 7.69, 19.74], [0.33, 9.83, 19.73], [-4.55, 5.52, 31.01], [-5.63, 3.35, 29.99], [-2.92, 3.34, 29.74], [-1.82, 5.53, 29.73], [-4.54, 5.52, 28.56], [-2.37, 4.43, 27.24], [-4.55, 2.81, 27.28], [-2.36, 1.71, 27.28], [-4.54, 5.52, 25.97], [-5.63, 3.35, 24.7], [-2.91, 3.35, 24.7], [-1.83, 5.52, 24.7], [-4.55, 5.52, 23.37], [-2.37, 4.42, 22.17], [-4.55, 2.8, 22.15], [-2.35, 1.73, 22.13], [-4.58, 5.44, 20.67], [-5.74, 3.22, 19.5], [-2.94, 3.33, 19.74], [-1.8, 5.47, 19.76]], "relaxed_positions_A": [[-2.16, 6.48, 8.02], [-4.33, 4.3, 7.39], [-4.33, 4.3, 10.5], [-2.15, 6.48, 10.96], [-2.16, 6.51, 14.09], [-4.31, 4.32, 13.86], [-4.28, 4.56, 17.22], [-2.19, 6.64, 17.1], [-2.16, 10.82, 8.02], [-4.33, 8.65, 7.39], [-4.33, 8.65, 10.5], [-2.15, 10.82, 10.96], [-2.14, 10.84, 13.99], [-4.32, 8.65, 13.69], [-4.29, 8.77, 16.77], [-1.94, 10.84, 16.93], [-6.5, 6.48, 8.02], [-4.33, 12.99, 7.39], [-4.33, 12.99, 10.5], [-6.5, 6.48, 10.96], [-6.5, 6.49, 14.0], [-4.33, 12.99, 13.77], [-4.22, 12.88, 16.94], [-6.54, 6.58, 17.0], [2.19, 6.48, 8.02], [0.02, 4.3, 7.39], [0.02, 4.3, 10.5], [2.19, 6.48, 10.96], [2.22, 6.45, 14.1], [-0.0, 4.31, 13.89], [-0.21, 4.1, 17.34], [2.14, 6.34, 17.12], [-2.16, 2.13, 8.02], [0.02, 8.65, 7.39], [0.02, 8.65, 10.5], [-2.15, 2.13, 10.96], [-2.16, 2.12, 14.01], [0.03, 8.63, 13.78], [0.1, 8.52, 16.97], [-2.23, 2.0, 17.0], [1.96, 7.68, 31.05], [0.88, 5.51, 30.04], [-5.1, 9.85, 29.79], [-4.01, 12.04, 29.78], [1.97, 7.69, 28.6], [-4.55, 10.94, 27.29], [1.96, 4.97, 27.33], [-4.54, 8.22, 27.33], [1.96, 7.69, 26.02], [0.88, 5.51, 24.75], [-5.1, 9.86, 24.75], [-4.01, 12.03, 24.75], [1.96, 7.69, 23.42], [-4.57, 10.93, 22.22], [1.96, 4.97, 22.15], [-4.56, 8.21, 22.15], [1.97, 7.75, 20.77], [0.91, 5.62, 19.59], [-5.08, 9.91, 19.71], [-4.04, 12.06, 19.87], [-0.21, 3.34, 31.05], [-1.29, 1.17, 30.04], [-7.27, 5.51, 29.79], [-6.18, 7.69, 29.78], [-0.21, 3.34, 28.6], [-6.73, 6.6, 27.29], [-0.21, 0.63, 27.33], [-6.72, 3.88, 27.33], [-0.21, 3.34, 26.02], [-1.3, 1.17, 24.75], [-7.27, 5.51, 24.75], [-6.19, 7.68, 24.75], [-0.2, 3.34, 23.39], [-6.72, 6.59, 22.14], [-0.21, 0.64, 22.19], [-6.72, 3.88, 22.19], [-0.18, 3.35, 20.7], [-1.28, 1.18, 19.51], [-7.26, 5.51, 19.67], [-6.16, 7.72, 19.66], [-2.39, 9.86, 31.05], [-3.47, 7.68, 30.04], [-0.75, 7.68, 29.79], [0.34, 9.86, 29.78], [-2.38, 9.86, 28.6], [-0.21, 8.77, 27.29], [-2.39, 7.15, 27.33], [-0.2, 6.05, 27.33], [-2.38, 9.86, 26.02], [-3.47, 7.69, 24.75], [-0.75, 7.69, 24.75], [0.33, 9.86, 24.75], [-2.39, 9.85, 23.42], [-0.22, 8.78, 22.25], [-2.4, 7.13, 22.2], [-0.21, 6.05, 22.22], [-2.44, 9.83, 20.74], [-3.48, 7.65, 19.51], [-0.78, 7.71, 19.86], [0.32, 9.84, 19.86], [-4.56, 5.51, 31.05], [-5.64, 3.34, 30.04], [-2.93, 3.33, 29.79], [-1.83, 5.52, 29.78], [-4.55, 5.51, 28.6], [-2.38, 4.43, 27.29], [-4.56, 2.8, 27.33], [-2.37, 1.71, 27.33], [-4.55, 5.51, 26.02], [-5.64, 3.34, 24.75], [-2.92, 3.34, 24.75], [-1.84, 5.51, 24.75], [-4.56, 5.51, 23.38], [-2.38, 4.42, 22.2], [-4.57, 2.8, 22.21], [-2.37, 1.72, 22.2], [-4.59, 5.45, 20.66], [-5.69, 3.26, 19.53], [-2.93, 3.32, 19.76], [-1.82, 5.48, 19.76]], "largest_force_eV_per_A": 0.069}, "run_times": ["structure search with the learned potential PET-MAD and D3 (120 atoms): 304 s on 16 vCPUs (AMD EPYC).", "r²SCAN+rVV10 relaxation of a slab in our DFT code, 5 runs (40 to 120 atoms): 40 to 594 s each on 16 vCPUs (AMD EPYC, Intel Xeon).", "r²SCAN+rVV10 single point of a slab in our DFT code, 5 runs (40 to 120 atoms): 72 to 629 s each on 16 vCPUs (AMD EPYC, Intel Xeon)."]}